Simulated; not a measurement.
{"formula": "CaAg4In4", "space_group": "I4/m", "property": "Bader charges", "method": {"name": "r²SCAN, with Bader's analysis of the density", "program": "our DFT code", "known_error": "In our tests on over 100 crystals, our DFT code's and VASP's mean charges of an element differed by 0.01 e in the median, and by about 0.3 e at most, in perchlorates, where our DFT code's match a calculation with all the electrons."}, "notes": ["A Bader charge is not an oxidation state: in a salt it's usually smaller, and in an alloy it also counts how the atoms share the space.", "Our own script averages the atoms' charges, and gives any maximum of the density on a bond between two like atoms of a non-metal or metalloid to those atoms.", "Electrons between the atoms, as in an electride, count as an atom's unless the density has a maximum there."], "structure": {"cell": {"a": 9.233, "c": 4.877}, "sites": [["Ca", "2a", 0, 0, 0], ["Ag", "8h", 0.3034, 0.4001, 0], ["In", "8h", 0.0994, 0.6364, 0]], "relaxed_in": "r²SCAN", "starting_structure": "a calculated one from the Alexandria database"}, "values": {"mean_charges_e": {"Ca": 1.42, "Ag": -0.45, "In": 0.1}, "mean_basin_volumes_Å3": {"Ca": 14.9, "Ag": 23.7, "In": 24.5}}, "ground_state": {"method": "r²SCAN", "program": "our DFT code", "energy_above_hull_meV_per_atom": 114, "magnetic_order": "none"}, "run_times": {"this_property": ["Our DFT code, r²SCAN single point with Bader charges (9 atoms, 500 k-points): 42 s on 4 vCPUs (Intel Xeon)."]}}